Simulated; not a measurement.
{"formula": "Li5Pd6Ge", "space_group": "Cmmm", "property": "Bader charges", "method": {"name": "r²SCAN, with Bader's analysis of the density", "program": "our DFT code", "known_error": "In our tests on over 100 crystals, our DFT code's and VASP's mean charges of an element differed by 0.01 e in the median, and by about 0.3 e at most, in perchlorates, where our DFT code's match a calculation with all the electrons."}, "notes": ["Sites are numbered by element in the order of the structure's list, and are given only where an element's atoms differ by 0.05 e or more.", "A Bader charge is not an oxidation state: in a salt it's usually smaller, and in an alloy it also counts how the atoms share the space.", "Our own script averages the atoms' charges, and gives any maximum of the density on a bond between two like atoms of a non-metal or metalloid to those atoms.", "Electrons between the atoms, as in an electride, count as an atom's unless the density has a maximum there."], "values": {"mean_charges_e": {"Li": 0.84, "Pd": -0.76, "Ge": 0.36}, "charges_of_unlike_sites_e": {"Pd1": -0.69, "Pd2": -0.8}, "mean_basin_volumes_Å3": {"Li": 3.0, "Pd": 21.5, "Ge": 13.5}}, "structure": {"cell": {"a": 4.226, "b": 12.587, "c": 5.911}, "sites": [["Li", "2a", 0, 0, 0], ["Li", "4i", 0, 0.3347, 0], ["Li", "4j", 0, 0.3293, 0.5], ["Pd", "4l", 0, 0.5, 0.2542], ["Pd", "8n", 0, 0.1646, 0.2485], ["Ge", "2d", 0, 0, 0.5]], "relaxed_in": "r²SCAN", "starting_structure": "a calculated one from the Open Quantum Materials Database"}, "ground_state": {"method": "r²SCAN", "program": "our DFT code", "energy_above_hull_meV_per_atom": 0, "magnetic_order": "none"}, "run_times": {"this_property": ["Our DFT code, r²SCAN single point with Bader charges (12 atoms, 560 k-points): 62 s on 4 vCPUs (Intel Xeon)."]}}